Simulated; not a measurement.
{"formula": "BiAlV2O8", "space_group": "P-3m1", "property": "electric field gradients and quadrupole couplings", "method": {"name": "r²SCAN", "program": "dft", "known_error": "In our tests on 74 crystals, 83 quadrupole couplings of various elements lay typically 10% from the measured ones, and within 25% four times in five, though small ones can be far off."}, "notes": ["The gradients are for atoms at rest. Vzz is the tensor's principal value of largest size. A coupling is the size of eQVzz/h, for the isotope's tabulated quadrupole moment Q (Stone, IAEA, INDC(NDS)-0833, 2021, and for Bi arXiv:2503.19488). A site's number counts its element's sites in the structure's order. The gradients are calculated with harder PAW data than usual, which can change the gradients at elements other than Bi by about a tenth.", "Spin–orbit coupling is left out, which can move the gradients at and beside Bi. In our tests it moved some heavy elements' by next to nothing, and Bi's in Bi₂Se₃ by over half.", "The remaining notes are on the crystal's structure and ground state.", "With spin–orbit coupling a gap in r²SCAN is usually too narrow, so it needn't be nearer the real one than the gap without."], "caution": "Some of these results are doubtful; see the notes after them.", "structure": {"cell": {"a": 5.452, "c": 6.202}, "sites": [["Bi", "1a", 0, 0, 0], ["Al", "1b", 0, 0, 0.5], ["V", "2d", "1/3", "2/3", 0.232], ["O", "2d", "1/3", "2/3", 0.969], ["O", "6i", 0.1564, 0.8436, 0.3095]], "relaxed_in": "r²SCAN", "starting_structure": "a calculated one from the Alexandria database"}, "values": {"sites": {"Bi": {"Vzz_1e21_V_per_m2": -38.8, "asymmetry": 0.0, "Vzz_axis": "along c", "isotope": "209Bi", "quadrupole_coupling_size_MHz": 396, "highest_NQR_line_MHz": 66.1}, "Al": {"Vzz_1e21_V_per_m2": -0.58, "asymmetry": 0.0, "isotope": "27Al", "quadrupole_coupling_size_MHz": 2.05, "highest_NQR_line_MHz": 0.614}, "V": {"Vzz_1e21_V_per_m2": 1.95, "asymmetry": 0.0, "isotope": "51V", "quadrupole_coupling_size_MHz": 2.45, "highest_NQR_line_MHz": 0.524}, "O1": {"Vzz_1e21_V_per_m2": -0.127, "asymmetry": 0.0, "isotope": "17O", "quadrupole_coupling_size_MHz": 0.079, "highest_NQR_line_MHz": 0.024}, "O2": {"Vzz_1e21_V_per_m2": -3.15, "asymmetry": 0.85, "isotope": "17O", "quadrupole_coupling_size_MHz": 1.95, "highest_NQR_line_MHz": 0.529}}}, "ground_state": {"method": "r²SCAN", "program": "dft", "energy_above_hull_meV_per_atom": 74, "magnetic_order": "none"}, "notes_on_the_results": {"notes": ["By Löwdin's projections, Bi's p orbital along the axis of Vzz holds 0.50 electrons, and the two across it 0.43 each on average. These counts move charge from anions to cations, so they compare only between sites with like neighbours, and to about 0.03 electron. In our tests an imbalance of under 0.2 electron followed the gradient poorly.", "Where the asymmetry is near 1, Vzz's sign and axis say little.", "The remaining notes are on the crystal's structure and ground state.", "Without spin–orbit coupling, a wide gap in r²SCAN of an oxide of Bi is typically within about 10% of the measured edge of absorption."]}, "run_times": {"this_property": ["r²SCAN single point with electric field gradients (12 atoms, 288 k-points, 800 eV cutoff): 20 s on 4 vCPUs (AMD EPYC).", "r²SCAN single point (12 atoms, 288 k-points): 12 s on 4 vCPUs (AMD EPYC).", "Together these used 2.1 vCPU-minutes."]}}